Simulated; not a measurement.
{"formula": "SrV2O(PO4)2", "space_group": "Pnma", "property": "surface energy and band edges", "of": {"face": "(1 0 1)", "terminations": ["half a plane of O, with 3 O (out of VO5) at 0.32 Å, P (out of OP2) at 0.80 Å, Sr at 1.07 Å, P at 1.56 Å, VO at 1.89 Å, 4 O at 2.04 Å, 3 O (out of 4 O) at 2.21 Å and VO at 2.35 Å beneath it as cut", "O (out of 4 O), with OP (out of OP2) at 1.42 Å, VO2 (out of VO5) at 1.85 Å, half a plane of O at 2.20 Å and O at 2.32 Å beneath it as cut"]}, "method": {"name": "r²SCAN+U (U = 1 eV on V) on a slab", "program": "dft"}, "notes": ["The cut isn't flat, but goes round some atoms.", "The cut breaks 6.6 V–O (1.88 to 2.10 Å) and 4.7 Sr–O (2.59 to 2.98 Å) bonds per nm², for the two new faces together.", "The slab's two sides differ, so its energy and stress are their means, and any pair of numbers is in the order of the terminations.", "With a U, the d or f electrons at a face may have several states, and no other was sought.", "The slab is bare and stoichiometric. A learned potential (PET-OMat) chose its cut.", "The remaining notes are on the crystal's structure and ground state.", "In our tests on oxides, the gap in r²SCAN with a U missed measured ones by 0.5 eV on average, and was about as often too wide as too narrow.", "r²SCAN+U can choose the wrong magnetic order, or give one to a crystal that really has none."], "caution": "Some of these results are doubtful; see the notes after them.", "values": {"mean_surface_energy_J_per_m2": null, "ionisation_energy_eV": null, "electron_affinity_eV": null}, "structure": {"cell": {"a": 14.227, "b": 6.569, "c": 7.538}, "sites": [["Sr", "4c", 0.2189, 0.25, 0.1227], ["V", "4a", 0, 0, 0], ["V", "4c", 0.1169, 0.25, 0.6551], ["P", "4c", 0.3099, 0.25, 0.6111], ["P", "4c", 0.4386, 0.25, 0.1461], ["O", "4c", 0.0126, 0.25, 0.4975], ["O", "4c", 0.0551, 0.25, 0.8759], ["O", "4c", 0.2339, 0.25, 0.4656], ["O", "4c", 0.2508, 0.25, 0.7822], ["O", "4c", 0.4902, 0.25, 0.3283], ["O", "8d", 0.1262, 0.5638, 0.6393], ["O", "8d", 0.1264, 0.5611, 0.1014]], "relaxed_in": "r²SCAN+U (U = 1 eV on V)", "starting_structure": "a measured one from the Crystallography Open Database", "slab": {"atoms": 168, "thickness_A": 20.0, "surface_cell": {"a": 6.57, "b": 16.1, "gamma": 90.0}}}, "ground_state": {"method": "r²SCAN+U", "program": "dft", "energy_above_hull_meV_per_atom": 0, "magnetic_order": "ferromagnetic", "kind_of_order_is_decided_in_this_method": false}, "notes_on_the_results": {"notes": ["Those differ slightly, which adds to the error of any difference between the runs, and can by itself fail a check.", "As cut, the slab has an electric field inside, from a polar cut or from charge that passes between its sides, and it wasn't relaxed. Another termination of this face needn't have one. Such a field tilts a slab's levels, and makes its energy depend on its thickness. Its electrons may also have filled other orbitals than the crystal's, which can itself give a field. So its figures are unreliable, and none is given as a value.", "The remaining notes are on the crystal's structure and ground state.", "The magnetic order is undecided, since the lowest states are too close to rank with confidence."], "on_the_method": {"known_error": "None applies, since it gives no value."}}, "run_times": {"this_property": ["The learned potential PET-OMat, first guess at the structure, which DFT may not use (56 atoms): 19 s on 4 vCPUs (AMD EPYC).", "The learned potential PET-OMat, screening and relaxations of candidate slabs, 5 runs: from 14 s (at most 96 atoms) to 31 min (at most 200 atoms, 12 faces) on 16 vCPUs (AMD EPYC), summing to 47 min.", "r²SCAN+U relaxation in a fixed cell, 8 runs (spin-polarised): from 4.1 min (56 atoms, 50 k-points, 7 steps) to 24 min (112 atoms, 8 k-points, cell with vacuum, 13 steps) on 16 vCPUs, summing to 1.7 h.", "r²SCAN+U single point, 12 runs (spin-polarised): from 46 s (56 atoms, 60 k-points) to 7.2 min (168 atoms, 10 k-points, cell with vacuum) on 16 vCPUs, summing to 35 min.", "r²SCAN+U single point, 3 runs (168 atoms, spin-polarised, cell with vacuum): from 18 min (10 k-points) to 90 min (36 k-points) on 32 vCPUs, summing to 2.2 h.", "r²SCAN+U single point with band energies, 4 runs (spin-polarised): from 20 s (56 atoms, 18 k-points, bands at 1 k-point) to 16 min (168 atoms, 10 k-points, bands at 17 k-points, cell with vacuum) on 16 vCPUs, summing to 32 min.", "HSE06 single point (56 atoms, 18 k-points, spin-polarised): 92 s on 32 vCPUs (AMD EPYC).", "HSE06 single point, with its SCF unconverged (112 atoms, 6 k-points, spin-polarised, cell with vacuum): 36 min on 32 vCPUs (Intel Xeon).", "HSE06 single point (112 atoms, 6 k-points, spin-polarised, cell with vacuum): 6.2 h on 32 vCPUs (Intel Xeon).", "r²SCAN+U single point, with its SCF unconverged, 2 runs (112 atoms, spin-polarised, cell with vacuum): 2.9 h (20 k-points) and 5.4 h (72 k-points) on 32 vCPUs.", "r²SCAN+U single point, out of memory, 2 runs (112 atoms, spin-polarised, cell with vacuum): 8 s (20 k-points) and 63 s (72 k-points) on 32 vCPUs.", "r²SCAN+U single point, 2 runs (112 atoms, spin-polarised, cell with vacuum): 92 min (20 k-points) and 2.0 h (72 k-points) on 32 vCPUs.", "HSE06 single point, unfinished (56 atoms, 9 k-points, spin-polarised, cell with vacuum): 20 h on 16 vCPUs (Intel Xeon).", "Together these used 1046 vCPU-hours.", "These runs were for 5 cuts of its faces together."]}}